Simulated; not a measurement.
{"formula": "Mg2O(SO4)", "space_group": "C2/m", "property": "large polarons", "method": {"name": "r²SCAN, by Fröhlich's model and Feynman's solution of it, from the band masses, the Born charges and the vibrations at Γ", "program": "dft", "known_error": "In our tests on six simple semiconductors and halides, the electrons' coupling lay within 20% of the value that follows from measurements in five (listed by Devreese, arXiv:cond-mat/0004497) and was half of it in CuCl (whose measured phonon we took from memory), and holes, edges of d or f bands and compounds of Pb, Bi or Po weren't tested."}, "notes": ["Masses are in electron masses, at the polar phonons' energy from each band edge, and α is the Fröhlich coupling. The model leaves out short-range forces, which can trap a carrier whatever its α.", "Here k is in the reciprocal vectors of the cell that is given.", "The remaining notes are on the crystal's structure and ground state.", "The gap in r²SCAN is typically 20 to 30% too narrow, by our tests."], "caution": "Some of these results are doubtful; see the notes after them.", "values": {"electron_frohlich_coupling": 5.17, "electron_polaron_binding_meV": 218, "electron_polaron_mass_m_e": 2.2, "hole_frohlich_coupling": 19.7, "hole_polaron_binding_meV": null, "hole_polaron_mass_m_e": null, "mean_longitudinal_polar_phonon_meV": 39}, "structure": {"cell": {"a": 9.616, "b": 6.316, "c": 7.85, "beta": 122.18}, "sites": [["Mg", "4e", 0.25, 0.25, 0], ["Mg", "4i", 0.0714, 0, 0.2095], ["S", "4i", 0.3839, 0, 0.7054], ["O", "4i", 0.1578, 0, 0.0384], ["O", "4i", 0.2666, 0, 0.4891], ["O", "4i", 0.2977, 0, 0.8158], ["O", "8j", -0.0089, 0.3095, 0.7639]], "relaxed_in": "r²SCAN", "starting_structure": "a calculated one from the Open Quantum Materials Database"}, "ground_state": {"method": "r²SCAN", "program": "dft", "energy_above_hull_meV_per_atom": 50, "magnetic_order": "none"}, "notes_on_the_results": {"notes": ["ε∞ is 2.38 and ε₀ is too large to be sure of, and 1/ε∞ − 1/ε₀, as a mean over directions, is 0.338. The longitudinal polar modes that screen most lie between 7 and 146 meV. One mean stands for them only roughly.", "Electrons, at Γ: the conductivity mass is 0.50, and α uses ⟨√m⟩² = 0.50. Summed over the polar modes, α is 5.17, and with a mean phonon of 39 meV the length √(ħ/2mω) is 13.9 Å. The polaron is bound by 218 meV, and its mass is 2.2.", "Holes, at the zone-boundary point k = (0, 0, 0.5): the conductivity mass is 4.6, and α uses ⟨√m⟩² = 7.2. Summed over the polar modes, α is 19.74, and with a mean phonon of 38 meV the length √(ħ/2mω) is 3.7 Å. The polaron is bound by 1700 meV, and its mass is 45000. With the band's anisotropy, the coupling is taken to add to the polaron's mass as α = 26.98 would in a round band. By direction and band, the masses run from about 1.8 to 35 or more, so one mass stands for them only roughly. The polaron's binding and mass count as no value, since so strongly coupled a carrier may well trap itself and hop, which a large polaron's model doesn't describe."]}, "run_times": {"this_property": ["r²SCAN DFPT Γ-point phonons, permittivity and Born charges with their ground state (16 atoms, 48 k-points, further k-points of its own for the field's response): 24 s on 16 vCPUs (AMD EPYC).", "r²SCAN single point with band energies, 2 runs (16 atoms, 48 k-points, bands at 105 k-points): 5 to 11 s each on 16 vCPUs.", "Together these used 11 vCPU-minutes."]}}